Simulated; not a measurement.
{"formula": "Ca2NpS4", "space_group": "Pbam", "property": "band gap", "method": {"name": "HSE06, without phonons or spin–orbit coupling", "program": "dft", "known_error": "We have no test on such magnets, and in our tests on four magnetic dioxides of actinides HSE06 missed the measured gap by 0.3 eV on average."}, "notes": ["The least direct gap is taken within one spin.", "Spin–orbit coupling, which is left out, splits a partly filled f shell, and may change this gap markedly.", "Coordinates of k are in the reciprocal axes of the conventional cell.", "The remaining notes are on the crystal's structure and ground state.", "A partly filled 5f shell has several states in r²SCAN, and a calculation can end in one that is up to 0.1 eV per atom above the lowest, with another gap and another ranking of the magnetic orders.", "The ground state's moments on neptunium are the spins alone, without the orbital moments that spin–orbit coupling brings. The real moments on neptunium, and their order, may be quite different, or they may vanish.", "r²SCAN puts the filled 5f levels of neptunium too high and the empty ones too low, so the real gap may be much wider than r²SCAN's.", "r²SCAN can choose the wrong magnetic order, or give one to a crystal that really has none."], "caution": "The crystal's structure or ground state is in some doubt; see the notes after the results.", "structure": {"cell": {"a": 7.033, "b": 11.957, "c": 4.062}, "sites": [["Ca", "4g", 0.0874, 0.3164, 0], ["Np", "2b", 0, 0, 0.5], ["S", "4g", 0.2476, 0.045, 0], ["S", "4h", 0.13, 0.7912, 0.5]], "relaxed_in": "r²SCAN", "starting_structure": "a calculated one from the Alexandria database"}, "values": {"band_gap_eV": 2.45, "gap_type": "indirect, but nearly direct", "valence_top_at": "zone-boundary point k = (0.5, 0.5, 0.5)", "conduction_bottom_at": "zone-boundary point k = (0, 0, 0.5)", "least_direct_gap_eV": 2.46, "least_direct_gap_at": "zone-boundary point k = (0.5, 0.5, 0.5)", "band_gap_with_spin_orbit_eV": null}, "ground_state": {"method": "r²SCAN", "program": "dft", "energy_above_hull_meV_per_atom": 53, "band_gap_eV": 0.79, "band_gap_with_spin_orbit_eV": 1.06, "magnetic_order": "ferromagnetic", "kind_of_order_is_decided_in_this_method": false}, "notes_on_the_results": {"notes": ["Both edges belong to the majority spin.", "HSE06 with spin–orbit coupling isn't set up here for magnets. The change that the coupling makes in r²SCAN would leave a gap of 2.72 eV, but what it does to this partly filled shell there needn't hold in HSE06.", "The remaining notes are on the crystal's structure and ground state.", "The magnetic order is undecided, since the lowest states are too close to rank with confidence.", "The gap depends on the order: in r²SCAN and on the same k-points, another state, with opposed spins and no net moment, has a gap that is 0.12 eV wider."]}, "run_times": {"this_property": ["HSE06 single point with band energies, 2 runs (14 atoms, 30 k-points, bands at 6 k-points, spin-polarised): 6.6 to 8.1 min each on 16 vCPUs (Intel Xeon).", "PBEsol+U single point, 2 runs (14 atoms, 8 k-points, spin-polarised): 21 s to 3.1 min each on 4 vCPUs (Intel Xeon).", "PBEsol+U search for the lowest filling of the orbitals (14 atoms, 8 k-points, spin-polarised, light settings): 5.8 min on 4 vCPUs (Intel Xeon).", "Together these used 4.5 vCPU-hours."]}}